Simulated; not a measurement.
{"formula": "Ba2SrO3", "space_group": "Immm", "property": "point defect", "of": {"defect": "interstitial Ba"}, "method": {"name": "r²SCAN supercell at one k-point, searched from several starting structures in PBEsol, relaxed in VASP, given its energies by single points in our DFT code, corrected for its size, and set against HSE06's band edges", "program": "VASP 6.6.1 for the supercells' structures, with our DFT code for their energies, our DFT code for the band edges and the permittivity, and pydefect 0.10.1 for the correction", "known_error": "This sort of defect wasn't checked systematically, but donors' levels deeper than 0.1 eV were 0.4 eV from measured ones on average, and anion vacancies' 0.6 eV; formation energies were 0.5 eV off for Schottky and Frenkel pairs, nearly all in halides, and a like calculation of neutral oxygen vacancies was 0.8 eV off. All those tests but the oxygen vacancies' had VASP's energies for the supercells, and not our DFT code's. The cells weren't relaxed again in our DFT code, which would usually change the energies only slightly."}, "notes": ["Charges from +2 to 0 were calculated, in a supercell of 54 atoms whose images lie 11.4 Å apart. There, at one mean-value k-point, away from Γ, VASP relaxed 13 defect structures with PBEsol, and then, with r²SCAN, the best at each charge that the defect held. A relaxation stops, often at its first step in the second functional, once it is predicted to gain under 4 meV more in the first or 8 meV in the second, and that gain is counted. One that runs out of steps may have up to 50 meV left. The size correction (after Kumagai and Oba) uses a static permittivity of 35 to 44 by axis.", "Only its likeliest places were calculated, so a lower one may have been missed. Only the nearest neighbours are listed, so longer bonds may be left out. HSE06 often makes so wide a gap too narrow, by a few tenths of an eV or, in the widest, by over 2 eV, so levels may lie further from one edge or both than is given, and one just inside the true gap may be missed. The edges' error also passes into the formation energies of charged states, and of those with a shallow or localised carrier.", "The remaining notes are on the crystal's structure and ground state.", "The gap in r²SCAN is typically 20 to 30% too narrow, by our tests."], "caution": "Some of these results are doubtful; see the notes after them.", "structure": {"cell": {"a": 3.813, "b": 5.417, "c": 11.556}, "sites": [["Ba", "4i", 0, 0, 0.3346], ["Sr", "2a", 0, 0, 0], ["O", "2d", 0.5, 0, 0.5], ["O", "4j", 0.5, 0, 0.154]], "relaxed_in": "r²SCAN", "starting_structure": "a calculated one from the Alexandria database"}, "values": {"host_band_gap_eV": 3.54, "stable_charges": [2, 1, 0], "further_charges_may_be_stable": true, "transition_levels": [{"charges": "+2/+1", "above_valence_band_eV": 3.53, "below_conduction_band_eV": 0.02, "kind": "shallow donor"}, {"charges": "+1/0", "above_valence_band_eV": 3.54, "below_conduction_band_eV": 0.0, "kind": "shallow donor"}], "formation_energy_with_fermi_level_at_valence_band_top_eV": {"+2": -1.61, "+1": 1.92, "0": 5.45}, "formation_energy_with_fermi_level_in_mid_gap_eV": 1.93, "growth_for_these_energies": {"favours_the_defect": "most", "chemical_potentials_from_elements_at_0_K_eV": {"Ba": -0.06}, "in_equilibrium_with": ["the phases into which the crystal would decompose, in its place", "solid BaO from the Materials Project", "solid Ba₂O from our own calculations"]}, "opposite_growth": {"chemical_potentials_from_elements_at_0_K_eV": {"Ba": -4.42}, "in_equilibrium_with": ["the phases into which the crystal would decompose, in its place", "O₂ gas at 1000 K and 1 bar", "solid BaO from the Materials Project"], "adds_to_formation_energy_eV": 4.36}}, "ground_state": {"method": "r²SCAN", "program": "our DFT code", "energy_above_hull_meV_per_atom": 21, "magnetic_order": "none"}, "notes_on_the_results": {"notes": ["Aligned by the mean electrostatic potential, HSE06's valence-band top lies 0.74 eV below r²SCAN's, and its conduction-band bottom 0.31 eV above r²SCAN's, whose gap is 2.50 eV with the supercell's settings. Unless it is said below, a deep level stays put while those edges move, so its depth changes by that edge's shift.", "The formation energies and levels are from single points in our DFT code with r²SCAN, at the same k-point, on the structures that VASP relaxed: the perfect cell's and the defect's at charges of +2, +1 and 0. The elements' energies are our DFT code's too, as the chemical potentials are. The structures, the spins, the orbitals that decide which states count and the band masses are VASP's. So are r²SCAN's own gap and band edges above.", "The level (+2/+1) is shallow: no deeper state of its electron was found by a search that began in PBEsol, and a hydrogen-like model with a calculated band mass of 0.49 free-electron masses binds it by roughly 0.017 eV. The level (+1/0) is shallow: no deeper state of its electron was found by a search that began in PBEsol, and a hydrogen-like model with a calculated band mass of 0.49 free-electron masses binds it by under 0.01 eV.", "At a charge of +2, it has 6 O at 2.52 to 3.07 Å and 1 Sr at 2.93 Å, and one Sr atom has moved 2.5 Å away from it.", "These energies put the crystal 21 meV per atom above its competing phases of other formulas, which is within the functional's error, so it is taken as level with them, which narrows the chemical potentials' range or fixes them. From its element at 0 K, whatever else that would form, it costs 0.06 eV less.", "No run was made at a negative charge, since the search stops where PBEsol shows no level of the defect's own for more electrons, so such a state isn't ruled out. At charges of +2 and 0, six of the structures began with this Ba exchanged with a nearby Sr. Low-lying results were relaxed at neighbouring charges too. The promising ones were relaxed with r²SCAN too, and were to count only where they lay over 0.05 eV below the best other structure. In VASP's runs with r²SCAN, those led to a lower structure than the rest of the search did, by 0.79 eV at +2. At +2 this Ba has taken the place of one Sr, and lies 0.41 Å from that site. So the defect is there really Ba on Sr's site, with an interstitial Sr 2.93 Å away. At +2 that Sr has 4 O at 2.28 to 2.32 Å. No barrier between the forms was calculated, so a higher one may persist, with other levels. With a shallow or a trapped carrier, the defect keeps the form that it has at the charge which binds that carrier. The distortions that might trap a carrier at +2 were sought only on the Ba and the atoms nearest it, which needn't include the displaced Sr. Once this Ba has the site of one Sr, and that atom lies about 4.2 Å away or more, the two are taken as separate defects, and aren't counted here. In PBEsol such a pair lies below the structure that is counted, by about 0.3 eV at +2, with the Sr 4.4 Å away. So there, and perhaps at other charges, the defect is only metastable. Once it has parted, its energies, levels and stable charges would be those two defects', and not these.", "Where this defect's charge is +2, an atom has left its site, or a carrier lies some way off, so the defect has no clear centre. The size correction's point charge is then put at whichever of several places, among the defect's parts, makes the correction largest. One point charge describes so extended a defect only roughly, so that energy and its levels are less sure.", "O₂ is taken as no richer than at 1000 K and 1 bar, and all else is at 0 K. With the Fermi level less than 0.81 eV above the valence-band top its energy is below zero, so it would form until it had pushed the Fermi level back.", "Another form of this crystal is 2 meV per atom lower, so this one may be unstable to a distortion that this supercell can't hold."]}, "run_times": {"this_property": ["Our DFT code, r²SCAN single point, 5 runs: from 7 s (6 atoms, 72 k-points) to 53 s (55 atoms, 1 k-point, spin-polarised, charged cell) on 4 vCPUs, summing to 2.2 min.", "Our DFT code, HSE06 single point (6 atoms, 72 k-points): 13 s on 16 vCPUs (AMD EPYC).", "Our DFT code, r²SCAN single point with band energies (6 atoms, 144 k-points, bands at 4 k-points): 7 s on 4 vCPUs (AMD EPYC).", "Our DFT code, r²SCAN DFPT Γ-point phonons, permittivity and Born charges with their ground state (6 atoms, 128 k-points, further k-points of its own for the field's response): 13 s on 16 vCPUs (AMD EPYC).", "pydefect, finite-size charge corrections, 14 runs: 2 to 4 s each on 4 vCPUs, summing to 37 s.", "Its runs, timed or not, include those on the perfect crystal, and any on an element, but not those behind its hull of competing phases."]}}